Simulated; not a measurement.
{"formula": "RbYPuBr6", "space_group": "P-31c", "property": "magnetic ordering temperature, exchange couplings and magnons", "method": {"name": "r²SCAN+U (U = 1 eV on Pu) fit to collinear orders' energies, with a classical Monte Carlo", "program": "The DFT code and UppASD 6.0.2", "known_error": "Our tests had too few crystals with such spins to give its error."}, "notes": ["These values belong to the calculated collinear order, which may well not be the real one, and another order would have others.", "The couplings are from the energies of collinear orders, with the relaxed crystal held. 9 runs were made, in cells of up to 36 atoms. The k-meshes have 15 to 32 points.", "The Curie–Weiss temperature is much rougher than an ordering temperature, and can have the wrong sign where couplings compete.", "With the same couplings, quantum spins S would have mean-field and Curie–Weiss temperatures (S + 1)/S times as large as these classical ones.", "With a U the couplings and magnons may still be too strong. Classical spins order too low, which can hide that in the temperature.", "The remaining notes are on the crystal's structure and ground state.", "With spin–orbit coupling a gap in r²SCAN+U is usually too narrow, so it needn't be nearer the real one than the gap without.", "r²SCAN+U can choose the wrong magnetic order, or give one to a crystal that really has none."], "caution": "Some of these results are doubtful; see the notes after them.", "structure": {"cell": {"a": 7.6, "c": 14.584}, "sites": [["Rb", "2b", 0, 0, 0], ["Y", "2c", "1/3", "2/3", 0.25], ["Pu", "2d", "2/3", "1/3", 0.25], ["Br", "12i", 0.0212, 0.3792, 0.1377]], "relaxed_in": "r²SCAN+U (U = 1 eV on Pu)", "starting_structure": "a calculated one from the Alexandria database"}, "values": {"curie_temperature_K": null}, "ground_state": {"method": "r²SCAN+U", "program": "dft", "energy_above_hull_meV_per_atom": 0, "magnetic_order": "ferromagnetic", "kind_of_order_is_decided_in_this_method": false}, "notes_on_the_results": {"notes": ["Because of the f moments of Pu, none of the figures below is given as a value.", "They are fitted to E = −Σ J e·e over pairs of unit vectors, so a positive J favours parallel spins. There are 2 couplings, out to 8.5 Å, which take in those of longer bonds. The fit misses the energies by 0.00 meV per spin, where those energies span 0.50 meV per spin. The spins are Pu 6.0 μB, by the orders' net moments. Spin–orbit coupling is left out, and the functional describes the f moments of Pu badly, so what follows may be far from the truth.", "The chief couplings in meV, each with the first atom's number of such neighbours: Pu–Pu +0.12 (6 at 7.60 Å), +0.01 (6 at 8.51 Å).", "All of one atom's couplings add up to: Pu +0.75 meV.", "In the model this order is stable against every small turn, so no spiral, canting or other order lies lower.", "In a classical Monte Carlo (UppASD) it orders at 2.0 K, against 2.9 K in mean field. The Curie–Weiss temperature is +2.9 K for these classical spins.", "Magnons, by UppASD's linear spin-wave theory without anisotropy: their band is 0.37 meV wide, and the stiffness D of ħω = Dq² is 1.8 meV Å², the geometric mean of three principal values that run from 0.48 to 3.4. That is an exchange stiffness A of 0.01 pJ/m.", "The remaining notes are on the crystal's structure and ground state.", "The ground state's moments on plutonium are the spins alone, without the orbital moments that spin–orbit coupling brings. The real moments on plutonium, and their order, may be quite different, or they may vanish.", "The magnetic order is undecided, since the lowest states are too close to rank with confidence. The spins lie 7.6 Å or more apart and hardly couple, so they would be paramagnetic at all but the lowest temperatures."]}, "run_times": {"this_property": ["r²SCAN+U single point, 2 runs (18 atoms, 32 k-points, spin-polarised): 1.8 to 2.2 min each on 4 vCPUs (Intel Xeon).", "r²SCAN+U single point, 7 runs (36 atoms, spin-polarised): from 26 s to 2.5 min (both of those: 16 k-points) on 16 vCPUs, summing to 7.9 min.", "UppASD, classical Heisenberg Monte Carlo temperature scan with the model's ground state and spin waves (2 spins and 12 couplings per cell, supercells of some thousands of spins): 19 s on 16 vCPUs (Intel Xeon).", "Together these used 2.5 vCPU-hours."]}}